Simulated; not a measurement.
{"material": "amorphous Sc₂O₃ on Ga₂AsP", "family": "amorphous insulators on silicon, germanium and other cubic channels", "design": {"channel": "Ga2AsP", "host": "Sc", "guest": null, "share": 0.3, "nitrogen": 0}, "what": "one periodic stack of amorphous Sc₂O₃ and Ga₂AsP(001), with two interfaces", "formula": "Ga48Sc52As20O90P20", "method": "A stack is periodic, with two abrupt interfaces on Ga₂AsP(001), and has no native oxide, interlayer, hydrogen or fixed charge. Both of the channel's faces end in Ga. The insulator has just enough extra anions to take the electrons of the faces' cut bonds. The channel is an unstrained, ordered cell of eight atoms, and not a random alloy. The insulator was melted and quenched between the faces by the learned potential PET-MAD, with every mass set to 25 u, under restraints that keep the channel whole, its back bonds free of anions, the anions apart and the film unpolarised. Then r²SCAN relaxed it for up to about eight steps at one k-point, with the channel's inner planes held, and lined up the two sides by the potentials at their atoms. The insulator's edges are medians over 6 cells of the glass alone, which PET-MAD quenched and r²SCAN relaxed. They are from PBE0 with 1/ε∞ of exact exchange, in one snapshot of PET-MAD's zero-point and 300 K vibrations. The channel's edges are HSE06's at r²SCAN's lattice, with the valence edge raised as spin–orbit coupling raises r²SCAN's. The code is our DFT code, but for the channel's lattice and spin–orbit shift and the glass's ε∞, which are VASP's.", "check_against_measurements": {"summary": "This method failed its check, against internal photoemission from one group on 12 channels and photoemission from seven groups on silicon. Between channels, a change in the insulator's conduction edge over the channel's valence edge was 0.68 eV off (root mean square), where 0.5 was allowed and predicting no change gives 0.70. A change of insulator was 0.69 eV off for electrons, against 0.64, and 0.87 for holes, against 0.92. Without silica, both were about twice as far off as predicting no change. Against internal photoemission, the conduction edges of insulators other than silica lay 0.5 eV too low on silicon, on average, and 0.5 eV too high on germanium. Barriers for holes were 0.7 eV too high on average, and Al₂O₃'s and HfO₂'s on silicon 0.9 to 2.3 eV too high. Nine of the alloy channels weren't compared, SiGe among them. The channel's gap, which the barrier for electrons subtracts, is unchecked, as are the density, the permittivity and the bonds.", "properties": {}}, "caveats": ["The potential feels no long-range field, and it sets where the ions near the interface end up, and so the interface's dipole. Melting eight pairs again in r²SCAN moved their mean barriers by up to 0.7 eV, and the standard errors leave that out.", "A stack has a gap if r²SCAN gives it over 0.3 eV at its one k-point. The others are averaged in, and the mean is unsound if they are the majority.", "By our own rule, a cell is partly crystallised if its cations' strongest Bragg peak is over half a perfect crystal's. Glassy ones have 0.15 to 0.4 of it, and some lie between.", "The hybrid's gaps of these glasses can miss those of real films by about 2 eV either way. Silica's is 9.9 eV against a measured 8.9 (Afanas'ev and Stesmans, 2000)."], "this_stack": {"electron_barrier_ev": 1.593, "hole_barrier_ev": 2.369, "r2scan_gap_at_one_k_point_ev": 2.139}, "mean_of_all_stacks": {"electron_barrier_ev": 1.44, "hole_barrier_ev": 2.522, "percent_with_a_gap": 100.0}, "partly_crystallised": false, "strongest_bragg_peak_of_the_cations": 0.245, "mean_atom_of_the_channel_faces": {"bonds_to_insulator_anions": 2.0, "bonds_to_insulator_cations": 0.125, "bonds_along_the_face": 0.0, "share_with_under_four_bonds": 0.0}, "largest_force_left_ev_angstrom": 0.028, "quench_ps": 13.8, "structure_from_learned_potential": {"lattice_angstrom": [[11.115, 0.0, 0.0], [0.0, 11.115, 0.0], [0.0, 0.0, 32.46]], "sites_fractional": [["Ga", 0.013, 0.0225, 0.4227], ["Ga", 0.2061, 0.269, 0.4357], ["Ga", 0.979, 0.5069, 0.4274], ["Ga", 0.282, 0.7727, 0.437], ["Ga", 0.5032, 0.9735, 0.4273], ["Ga", 0.7773, 0.2684, 0.4229], ["Ga", 0.5187, 0.5303, 0.4347], ["Ga", 0.7316, 0.7439, 0.4328], ["P", 0.1162, 0.388, 0.3844], ["As", 0.3762, 0.1382, 0.3954], ["P", 0.1356, 0.8758, 0.3903], ["As", 0.378, 0.6308, 0.3887], ["P", 0.6266, 0.3847, 0.3899], ["As", 0.877, 0.1274, 0.3789], ["P", 0.6289, 0.87, 0.3837], ["As", 0.8641, 0.637, 0.3853], ["Ga", 0.0098, 0.2564, 0.3404], ["Ga", 0.2533, 0.0068, 0.3463], ["Ga", 0.0097, 0.7558, 0.3445], ["Ga", 0.2482, 0.5037, 0.3437], ["Ga", 0.5042, 0.2524, 0.3464], ["Ga", 0.7443, 0.9995, 0.3406], ["Ga", 0.5031, 0.7475, 0.3419], ["Ga", 0.7439, 0.5018, 0.3428], ["P", 0.125, 0.125, 0.2996], ["As", 0.375, 0.375, 0.2996], ["P", 0.125, 0.625, 0.2996], ["As", 0.375, 0.875, 0.2996], ["P", 0.625, 0.125, 0.2996], ["As", 0.875, 0.375, 0.2996], ["P", 0.625, 0.625, 0.2996], ["As", 0.875, 0.875, 0.2996], ["Ga", 0.0044, 0.0, 0.2568], ["Ga", 0.2456, 0.25, 0.2568], ["Ga", 0.0044, 0.5, 0.2568], ["Ga", 0.2456, 0.75, 0.2568], ["Ga", 0.5044, 0.0, 0.2568], ["Ga", 0.7456, 0.25, 0.2568], ["Ga", 0.5044, 0.5, 0.2568], ["Ga", 0.7456, 0.75, 0.2568], ["P", 0.125, 0.375, 0.214], ["As", 0.375, 0.125, 0.214], ["P", 0.125, 0.875, 0.214], ["As", 0.375, 0.625, 0.214], ["P", 0.625, 0.375, 0.214], ["As", 0.875, 0.125, 0.214], ["P", 0.625, 0.875, 0.214], ["As", 0.875, 0.625, 0.214], ["Ga", 0.0044, 0.25, 0.1712], ["Ga", 0.2456, 0.0, 0.1712], ["Ga", 0.0044, 0.75, 0.1712], ["Ga", 0.2456, 0.5, 0.1712], ["Ga", 0.5044, 0.25, 0.1712], ["Ga", 0.7456, 0.0, 0.1712], ["Ga", 0.5044, 0.75, 0.1712], ["Ga", 0.7456, 0.5, 0.1712], ["P", 0.125, 0.125, 0.1284], ["As", 0.375, 0.375, 0.1284], ["P", 0.125, 0.625, 0.1284], ["As", 0.375, 0.875, 0.1284], ["P", 0.625, 0.125, 0.1284], ["As", 0.875, 0.375, 0.1284], ["P", 0.625, 0.625, 0.1284], ["As", 0.875, 0.875, 0.1284], ["Ga", 0.0015, 0.0073, 0.0848], ["Ga", 0.2478, 0.2493, 0.0852], ["Ga", 0.0076, 0.497, 0.083], ["Ga", 0.2452, 0.7503, 0.0842], ["Ga", 0.5066, 0.9979, 0.0857], ["Ga", 0.7485, 0.2492, 0.0844], ["Ga", 0.4988, 0.5034, 0.085], ["Ga", 0.7485, 0.7451, 0.0868], ["P", 0.1409, 0.3759, 0.0393], ["As", 0.3746, 0.1171, 0.0414], ["P", 0.1248, 0.8815, 0.0437], ["As", 0.3698, 0.6244, 0.0383], ["P", 0.6226, 0.3763, 0.0448], ["As", 0.8812, 0.1346, 0.0373], ["P", 0.6294, 0.8715, 0.0431], ["As", 0.87, 0.6218, 0.042], ["Ga", 0.044, 0.2366, 0.9954], ["Ga", 0.2302, 0.0061, 0.9969], ["Ga", 0.99, 0.7667, 0.0044], ["Ga", 0.2758, 0.4807, 0.9891], ["Ga", 0.4917, 0.264, 0.0038], ["Ga", 0.7741, 0.9743, 0.002], ["Ga", 0.5201, 0.7329, 0.9999], ["Ga", 0.7227, 0.5116, 0.9999], ["O", 0.6936, 0.9943, 0.952], ["Sc", 0.6431, 0.2097, 0.6587], ["O", 0.5361, 0.1715, 0.6055], ["Sc", 0.5027, 0.9879, 0.9547], ["Sc", 0.5766, 0.6338, 0.7826], ["O", 0.5207, 0.3308, 0.6769], ["O", 0.8877, 0.6792, 0.7304], ["Sc", 0.3401, 0.4655, 0.6087], ["O", 0.009, 0.4917, 0.8924], ["O", 0.7081, 0.7676, 0.6406], ["O", 0.968, 0.7606, 0.8914], ["O", 0.6098, 0.6588, 0.7213], ["Sc", 0.4213, 0.0702, 0.504], ["O", 0.7347, 0.4871, 0.6762], ["O", 0.0227, 0.4143, 0.6971], ["Sc", 0.0952, 0.2989, 0.5641], ["Sc", 0.3746, 0.2301, 0.6884], ["Sc", 0.5725, 0.5378, 0.5299], ["Sc", 0.0716, 0.2726, 0.7336], ["O", 0.4883, 0.5021, 0.891], ["O", 0.4691, 0.7047, 0.5435], ["Sc", 0.3661, 0.3412, 0.5151], ["Sc", 0.8641, 0.1487, 0.5939], ["O", 0.105, 0.1421, 0.4487], ["O", 0.6099, 0.6574, 0.4626], ["O", 0.2302, 0.4616, 0.8421], ["Sc", 0.3537, 0.8622, 0.8961], ["O", 0.9568, 0.975, 0.4739], ["Sc", 0.4489, 0.3254, 0.9153], ["Sc", 0.0718, 0.6398, 0.6083], ["O", 0.5026, 0.2189, 0.5168], ["Sc", 0.5569, 0.7229, 0.6048], ["O", 0.705, 0.7688, 0.8069], ["Sc", 0.8411, 0.8207, 0.7657], ["O", 0.0619, 0.243, 0.8678], ["O", 0.1704, 0.0943, 0.5848], ["O", 0.1313, 0.8915, 0.5242], ["Sc", 0.8437, 0.6835, 0.8509], ["O", 0.9772, 0.0417, 0.6296], ["O", 0.3911, 0.8864, 0.4603], ["O", 0.5315, 0.183, 0.9539], ["Sc", 0.107, 0.0706, 0.5084], ["Sc", 0.8436, 0.5226, 0.5637], ["Sc", 0.2123, 0.4732, 0.6913], ["Sc", 0.1252, 0.1531, 0.6441], ["Sc", 0.2792, 0.7758, 0.5403], ["Sc", 0.9864, 0.4136, 0.835], ["O", 0.404, 0.3784, 0.9751], ["O", 0.8178, 0.2208, 0.6829], ["O", 0.0022, 0.0027, 0.8893], ["O", 0.6232, 0.6249, 0.9737], ["Sc", 0.6141, 0.2782, 0.5633], ["O", 0.9266, 0.5302, 0.6178], ["Sc", 0.1648, 0.3728, 0.8997], ["Sc", 0.598, 0.6478, 0.9105], ["O", 0.7314, 0.0353, 0.6353], ["Sc", 0.1478, 0.5398, 0.5053], ["O", 0.2376, 0.8536, 0.5984], ["O", 0.7879, 0.9277, 0.7171], ["O", 0.6653, 0.8632, 0.557], ["O", 0.4771, 0.5828, 0.6337], ["O", 0.7757, 0.8227, 0.4809], ["O", 0.4863, 0.7507, 0.8684], ["O", 0.7605, 0.2987, 0.6072], ["O", 0.1249, 0.1082, 0.9703], ["Sc", 0.3394, 0.9933, 0.6099], ["Sc", 0.3503, 0.5914, 0.8612], ["O", 0.0462, 0.123, 0.7021], ["O", 0.9742, 0.1806, 0.5354], ["O", 0.2324, 0.969, 0.8666], ["O", 0.0415, 0.328, 0.949], ["O", 0.1577, 0.5532, 0.7483], ["Sc", 0.9832, 0.5344, 0.7521], ["O", 0.7285, 0.5656, 0.8765], ["Sc", 0.8526, 0.9082, 0.9155], ["O", 0.2434, 0.4012, 0.5585], ["O", 0.2775, 0.3382, 0.6491], ["O", 0.9186, 0.6809, 0.548], ["Sc", 0.6296, 0.9381, 0.6766], ["O", 0.2671, 0.1639, 0.507], ["Sc", 0.8755, 0.3832, 0.6546], ["O", 0.5137, 0.9884, 0.8938], ["O", 0.7271, 0.1178, 0.5516], ["O", 0.3094, 0.9799, 0.9462], ["Sc", 0.0676, 0.9264, 0.5887], ["Sc", 0.6632, 0.1362, 0.9077], ["Sc", 0.7613, 0.6565, 0.6869], ["O", 0.2256, 0.7304, 0.8805], ["O", 0.238, 0.5119, 0.9336], ["O", 0.9045, 0.9238, 0.5513], ["O", 0.5839, 0.2724, 0.8776], ["O", 0.0199, 0.6116, 0.4695], ["O", 0.9903, 0.4237, 0.5343], ["Sc", 0.9052, 0.1486, 0.8662], ["Sc", 0.8846, 0.057, 0.6844], ["O", 0.2476, 0.3058, 0.733], ["Sc", 0.8212, 0.7892, 0.5869], ["O", 0.833, 0.1885, 0.9189], ["O", 0.3798, 0.5019, 0.7197], ["O", 0.9595, 0.8451, 0.8102], ["O", 0.9331, 0.5745, 0.8117], ["Sc", 0.9653, 0.8012, 0.5039], ["O", 0.2913, 0.0914, 0.6598], ["O", 0.6902, 0.6244, 0.571], ["O", 0.7682, 0.4272, 0.9562], ["O", 0.0866, 0.6812, 0.9718], ["O", 0.7542, 0.021, 0.866], ["O", 0.7766, 0.1789, 0.4713], ["O", 0.7255, 0.7908, 0.8945], ["O", 0.1735, 0.6411, 0.5567], ["O", 0.5503, 0.0874, 0.6919], ["O", 0.2087, 0.5664, 0.6394], ["O", 0.5061, 0.8996, 0.6283], ["Sc", 0.7822, 0.0165, 0.501], ["O", 0.477, 0.8049, 0.9505], ["O", 0.291, 0.244, 0.9047], ["O", 0.4312, 0.9709, 0.5529], ["O", 0.4716, 0.4646, 0.4832], ["O", 0.2517, 0.6886, 0.484], ["O", 0.8863, 0.3797, 0.4478], ["O", 0.225, 0.3901, 0.4745], ["O", 0.9928, 0.3595, 0.7776], ["Sc", 0.2956, 0.4797, 0.776], ["Sc", 0.0801, 0.8649, 0.856], ["Sc", 0.6016, 0.012, 0.5865], ["O", 0.4838, 0.4194, 0.5643], ["O", 0.4034, 0.602, 0.8025], ["Sc", 0.5341, 0.508, 0.6873], ["Sc", 0.6253, 0.8825, 0.8572], ["Sc", 0.1779, 0.098, 0.906], ["Sc", 0.0993, 0.6368, 0.9165], ["Sc", 0.8867, 0.3676, 0.921], ["O", 0.0074, 0.2772, 0.6162], ["O", 0.8887, 0.874, 0.9758], ["O", 0.7259, 0.4104, 0.5284], ["O", 0.8346, 0.3326, 0.8541], ["Sc", 0.8645, 0.3098, 0.5045], ["O", 0.6333, 0.479, 0.7957], ["Sc", 0.5786, 0.815, 0.5066], ["O", 0.5901, 0.9878, 0.4789], ["O", 0.9839, 0.7916, 0.6192], ["Sc", 0.6657, 0.4159, 0.8501]]}, "structure_after_r2scan": {"lattice_angstrom": [[11.115, 0.0, 0.0], [0.0, 11.115, 0.0], [0.0, 0.0, 32.46]], "sites_fractional": [["Ga", 0.0095, 0.0159, 0.4222], ["Ga", 0.2034, 0.2575, 0.4355], ["Ga", 0.9756, 0.4993, 0.4273], ["Ga", 0.2771, 0.7651, 0.4372], ["Ga", 0.4992, 0.9659, 0.4274], ["Ga", 0.7734, 0.2611, 0.4223], ["Ga", 0.5153, 0.5208, 0.4336], ["Ga", 0.7269, 0.7359, 0.4321], ["P", 0.1146, 0.3824, 0.3848], ["As", 0.3741, 0.1334, 0.3957], ["P", 0.1337, 0.8712, 0.39], ["As", 0.3751, 0.6259, 0.3886], ["P", 0.6251, 0.3802, 0.3892], ["As", 0.8752, 0.123, 0.3785], ["P", 0.6258, 0.8656, 0.3835], ["As", 0.863, 0.6325, 0.3851], ["Ga", 0.0076, 0.2536, 0.3404], ["Ga", 0.2509, 0.0039, 0.3464], ["Ga", 0.0078, 0.7531, 0.3444], ["Ga", 0.2451, 0.5006, 0.3438], ["Ga", 0.5023, 0.2498, 0.3463], ["Ga", 0.7413, 0.9964, 0.3406], ["Ga", 0.5002, 0.7438, 0.3419], ["Ga", 0.7419, 0.4991, 0.3426], ["P", 0.125, 0.125, 0.2996], ["As", 0.375, 0.375, 0.2996], ["P", 0.125, 0.625, 0.2996], ["As", 0.375, 0.875, 0.2996], ["P", 0.625, 0.125, 0.2996], ["As", 0.875, 0.375, 0.2996], ["P", 0.625, 0.625, 0.2996], ["As", 0.875, 0.875, 0.2996], ["Ga", 0.0044, 0.0, 0.2568], ["Ga", 0.2456, 0.25, 0.2568], ["Ga", 0.0044, 0.5, 0.2568], ["Ga", 0.2456, 0.75, 0.2568], ["Ga", 0.5044, 0.0, 0.2568], ["Ga", 0.7456, 0.25, 0.2568], ["Ga", 0.5044, 0.5, 0.2568], ["Ga", 0.7456, 0.75, 0.2568], ["P", 0.125, 0.375, 0.214], ["As", 0.375, 0.125, 0.214], ["P", 0.125, 0.875, 0.214], ["As", 0.375, 0.625, 0.214], ["P", 0.625, 0.375, 0.214], ["As", 0.875, 0.125, 0.214], ["P", 0.625, 0.875, 0.214], ["As", 0.875, 0.625, 0.214], ["Ga", 0.0044, 0.25, 0.1712], ["Ga", 0.2456, 0.0, 0.1712], ["Ga", 0.0044, 0.75, 0.1712], ["Ga", 0.2456, 0.5, 0.1712], ["Ga", 0.5044, 0.25, 0.1712], ["Ga", 0.7456, 0.0, 0.1712], ["Ga", 0.5044, 0.75, 0.1712], ["Ga", 0.7456, 0.5, 0.1712], ["P", 0.125, 0.125, 0.1284], ["As", 0.375, 0.375, 0.1284], ["P", 0.125, 0.625, 0.1284], ["As", 0.375, 0.875, 0.1284], ["P", 0.625, 0.125, 0.1284], ["As", 0.875, 0.375, 0.1284], ["P", 0.625, 0.625, 0.1284], ["As", 0.875, 0.875, 0.1284], ["Ga", 0.0018, 0.0072, 0.0846], ["Ga", 0.2468, 0.2495, 0.085], ["Ga", 0.0081, 0.497, 0.083], ["Ga", 0.246, 0.7486, 0.0841], ["Ga", 0.5067, 0.9977, 0.0857], ["Ga", 0.749, 0.248, 0.0845], ["Ga", 0.499, 0.5027, 0.0849], ["Ga", 0.7491, 0.744, 0.0864], ["P", 0.1385, 0.3746, 0.0388], ["As", 0.3731, 0.1161, 0.0416], ["P", 0.1252, 0.8801, 0.0439], ["As", 0.3681, 0.621, 0.0378], ["P", 0.6227, 0.3747, 0.045], ["As", 0.8806, 0.1326, 0.0368], ["P", 0.6284, 0.8698, 0.0433], ["As", 0.8713, 0.6207, 0.0415], ["Ga", 0.0421, 0.2349, 0.9941], ["Ga", 0.2294, 0.0051, 0.9968], ["Ga", 0.9918, 0.7659, 0.004], ["Ga", 0.2727, 0.476, 0.9882], ["Ga", 0.4914, 0.2617, 0.004], ["Ga", 0.7731, 0.971, 0.0019], ["Ga", 0.52, 0.7303, 0.0003], ["Ga", 0.7236, 0.5086, 0.0001], ["O", 0.6921, 0.9898, 0.952], ["Sc", 0.6403, 0.1962, 0.6586], ["O", 0.5316, 0.1618, 0.6056], ["Sc", 0.5016, 0.9832, 0.9553], ["Sc", 0.5728, 0.6311, 0.781], ["O", 0.5265, 0.3174, 0.681], ["O", 0.8843, 0.667, 0.729], ["Sc", 0.3289, 0.4733, 0.6045], ["O", 0.0089, 0.4867, 0.8889], ["O", 0.703, 0.7564, 0.639], ["O", 0.9667, 0.7547, 0.8901], ["O", 0.608, 0.6473, 0.7198], ["Sc", 0.4136, 0.0569, 0.5034], ["O", 0.7334, 0.4763, 0.6745], ["O", 0.0177, 0.4027, 0.6961], ["Sc", 0.0923, 0.2807, 0.5632], ["Sc", 0.3729, 0.2207, 0.6836], ["Sc", 0.5711, 0.5255, 0.5279], ["Sc", 0.0651, 0.2584, 0.731], ["O", 0.4926, 0.4974, 0.8909], ["O", 0.4662, 0.6929, 0.5422], ["Sc", 0.3633, 0.3286, 0.5144], ["Sc", 0.857, 0.1331, 0.5925], ["O", 0.0994, 0.1338, 0.4492], ["O", 0.6058, 0.6477, 0.4615], ["O", 0.2444, 0.458, 0.8418], ["Sc", 0.3519, 0.8607, 0.8967], ["O", 0.953, 0.9632, 0.4729], ["Sc", 0.4435, 0.3212, 0.9157], ["Sc", 0.0664, 0.6271, 0.6066], ["O", 0.497, 0.2044, 0.517], ["Sc", 0.5536, 0.7125, 0.6026], ["O", 0.7015, 0.7607, 0.8064], ["Sc", 0.8386, 0.8074, 0.7644], ["O", 0.0556, 0.2389, 0.8671], ["O", 0.1558, 0.0769, 0.5816], ["O", 0.124, 0.8728, 0.5232], ["Sc", 0.8413, 0.6764, 0.8498], ["O", 0.9679, 0.0234, 0.6288], ["O", 0.3859, 0.879, 0.4603], ["O", 0.5286, 0.1789, 0.9544], ["Sc", 0.1003, 0.0552, 0.5086], ["Sc", 0.8435, 0.5108, 0.5612], ["Sc", 0.2141, 0.4589, 0.6907], ["Sc", 0.112, 0.1299, 0.643], ["Sc", 0.2767, 0.7602, 0.5396], ["Sc", 0.9695, 0.405, 0.8329], ["O", 0.4026, 0.3755, 0.9756], ["O", 0.8144, 0.2075, 0.6827], ["O", 0.9985, 0.9975, 0.8886], ["O", 0.6238, 0.6222, 0.9744], ["Sc", 0.6085, 0.2676, 0.5626], ["O", 0.9239, 0.514, 0.6156], ["Sc", 0.1636, 0.3703, 0.8957], ["Sc", 0.6009, 0.6441, 0.9111], ["O", 0.7253, 0.0223, 0.6345], ["Sc", 0.1443, 0.5241, 0.5052], ["O", 0.2287, 0.8369, 0.5974], ["O", 0.7796, 0.913, 0.7166], ["O", 0.6578, 0.8514, 0.5568], ["O", 0.4736, 0.5744, 0.632], ["O", 0.772, 0.8104, 0.4811], ["O", 0.4865, 0.746, 0.8698], ["O", 0.7571, 0.2825, 0.6067], ["O", 0.1224, 0.105, 0.9702], ["Sc", 0.3333, 0.9749, 0.6088], ["Sc", 0.3557, 0.593, 0.8613], ["O", 0.0375, 0.1047, 0.7016], ["O", 0.9663, 0.1671, 0.5345], ["O", 0.2288, 0.965, 0.8672], ["O", 0.0412, 0.3274, 0.948], ["O", 0.154, 0.5426, 0.7477], ["Sc", 0.9799, 0.5206, 0.7494], ["O", 0.7311, 0.5587, 0.8778], ["Sc", 0.852, 0.9019, 0.9151], ["O", 0.2385, 0.3824, 0.5573], ["O", 0.2977, 0.3461, 0.6464], ["O", 0.9255, 0.668, 0.5477], ["Sc", 0.6226, 0.9224, 0.675], ["O", 0.2601, 0.1504, 0.5067], ["Sc", 0.8721, 0.3696, 0.6532], ["O", 0.5125, 0.983, 0.894], ["O", 0.7199, 0.1043, 0.5509], ["O", 0.3083, 0.9763, 0.9465], ["Sc", 0.0588, 0.9093, 0.587], ["Sc", 0.66, 0.1317, 0.9081], ["Sc", 0.7589, 0.6454, 0.6852], ["O", 0.2261, 0.7258, 0.8805], ["O", 0.2362, 0.5054, 0.9326], ["O", 0.8975, 0.9113, 0.5502], ["O", 0.5775, 0.2664, 0.8786], ["O", 0.0151, 0.6024, 0.4701], ["O", 0.9894, 0.4099, 0.5329], ["Sc", 0.899, 0.1422, 0.866], ["Sc", 0.8758, 0.0412, 0.6837], ["O", 0.239, 0.2861, 0.7242], ["Sc", 0.8148, 0.7755, 0.585], ["O", 0.8313, 0.1841, 0.919], ["O", 0.3792, 0.4933, 0.7211], ["O", 0.9556, 0.8366, 0.8095], ["O", 0.9198, 0.5642, 0.8088], ["Sc", 0.9617, 0.7865, 0.5015], ["O", 0.2836, 0.0833, 0.6553], ["O", 0.6913, 0.6162, 0.5682], ["O", 0.7711, 0.4222, 0.9572], ["O", 0.0883, 0.6839, 0.9702], ["O", 0.7519, 0.0151, 0.8664], ["O", 0.7728, 0.1684, 0.4703], ["O", 0.7247, 0.7853, 0.8939], ["O", 0.1882, 0.6154, 0.5584], ["O", 0.5439, 0.0712, 0.6901], ["O", 0.1978, 0.559, 0.6405], ["O", 0.4988, 0.8861, 0.6271], ["Sc", 0.778, 0.0055, 0.4999], ["O", 0.4757, 0.8017, 0.9511], ["O", 0.2863, 0.2393, 0.9044], ["O", 0.4238, 0.9594, 0.5528], ["O", 0.4703, 0.4511, 0.4816], ["O", 0.246, 0.6775, 0.4835], ["O", 0.8814, 0.3727, 0.4471], ["O", 0.2217, 0.379, 0.4741], ["O", 0.9926, 0.3468, 0.7768], ["Sc", 0.2971, 0.4875, 0.7769], ["Sc", 0.0776, 0.8599, 0.855], ["Sc", 0.5942, 0.002, 0.5855], ["O", 0.48, 0.4107, 0.5623], ["O", 0.3984, 0.6155, 0.8015], ["Sc", 0.5303, 0.4957, 0.6859], ["Sc", 0.6233, 0.8773, 0.857], ["Sc", 0.1721, 0.0951, 0.9057], ["Sc", 0.0989, 0.6323, 0.9154], ["Sc", 0.886, 0.3636, 0.9202], ["O", 0.0061, 0.2608, 0.6161], ["O", 0.8881, 0.8716, 0.9758], ["O", 0.7234, 0.3974, 0.528], ["O", 0.8239, 0.3237, 0.8539], ["Sc", 0.8626, 0.2981, 0.5032], ["O", 0.6175, 0.4754, 0.7979], ["Sc", 0.5762, 0.8029, 0.5055], ["O", 0.5862, 0.9763, 0.479], ["O", 0.9749, 0.7767, 0.6185], ["Sc", 0.6543, 0.4131, 0.8518]]}, "definitions": "The barrier for holes is the channel's valence edge less the insulator's, and that for electrons is the insulator's conduction edge less the channel's. By our own rule, the glass's valence edge passes over one filled level for every 20 anions, which in oxides usually puts it 0.2 to 0.7 eV under the highest, and with nitrogen can put it further. Its conduction edge passes over up to as many empty levels that are spread over fewer than ten atoms.", "run_times": ["r²SCAN and HSE06 on the channel's crystal in our DFT code (8 atoms): 49 s on 16 vCPUs (AMD EPYC).", "melt, quench and vibrations of the glass with PET-MAD, 6 runs (105 atoms): 959 to 2,937 s each on 4 vCPUs (AMD EPYC, Intel Xeon).", "r²SCAN relaxation of the glass in our DFT code, 6 runs (105 atoms): 75 to 466 s each on 16 vCPUs (AMD EPYC, Intel Xeon).", "levels of the glass in our DFT code, once with HSE06 and twice with dielectric-dependent PBE0, 6 runs (105 atoms): 253 to 497 s each on 16 vCPUs (AMD EPYC).", "melt and quench of the insulator on the channel with PET-MAD, 10 runs (230 atoms): 582 to 1,174 s each on 16 vCPUs (AMD EPYC, Intel Xeon).", "r²SCAN relaxation of the stack in our DFT code, 10 runs (230 atoms): 200 to 709 s each on 16 vCPUs (AMD EPYC, Intel Xeon)."]}